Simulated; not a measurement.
{"formula": "YGaO3", "space_group": "Pnma", "property": "point defect", "of": {"defect": "Si on Ga's site"}, "method": {"name": "DD-RSH-CAM supercell at one k-point, with the atoms held where r²SCAN left them after a search in PBEsol, and corrected for its size", "program": "VASP 6.6.1, with our DFT code for the band gap and the permittivities, and pydefect 0.10.1 for the correction", "known_error": "Seventeen donors' levels were 0.19 eV from measured ones on average, but the six deeper than 0.1 eV were 0.4 off and the worst 1.7."}, "notes": ["Charges from +1 to −1 were calculated, in a supercell of 80 atoms whose images lie 10.5 Å apart. There, at one mean-value k-point, away from Γ, VASP relaxed nine defect structures with PBEsol, and then, with r²SCAN, the best at each charge that the defect held. A relaxation stops, often at its first step in the second functional, once it is predicted to gain under 4 meV more in the first or 8 meV in the second, and that gain is counted. One that runs out of steps may have up to 50 meV left. The size correction (after Kumagai and Oba) uses a static permittivity of 17.5 to 19.9 by axis.", "Only the nearest neighbours are listed, so longer bonds may be left out.", "The remaining notes are on the crystal's structure and ground state.", "The gap in r²SCAN is typically 20 to 30% too narrow, by our tests."], "caution": "Some of these results are doubtful; see the notes after them.", "structure": {"cell": {"a": 5.536, "b": 7.545, "c": 5.256}, "sites": [["Y", "4c", 0.0671, 0.25, 0.4821], ["Ga", "4a", 0, 0, 0], ["O", "4c", 0.4651, 0.25, 0.6057], ["O", "8d", 0.197, 0.5543, 0.6952]], "relaxed_in": "r²SCAN", "starting_structure": "a calculated one from the Materials Cloud three-dimensional crystals database, as copied in the data set Massive Atomic Diversity"}, "values": {"host_band_gap_eV": 7.0, "stable_charges": [1, 0], "transition_levels": [{"charges": "+1/0", "above_valence_band_eV": 6.98, "below_conduction_band_eV": 0.02, "kind": "shallow donor"}]}, "ground_state": {"method": "r²SCAN", "program": "our DFT code", "energy_above_hull_meV_per_atom": 31, "magnetic_order": "none"}, "notes_on_the_results": {"notes": ["VASP then ran DD-RSH-CAM on three of the defect's structures and on the perfect cell, with the atoms held. Those are the states that were stable in r²SCAN or might become so, and the hybrid hasn't tested any other charge. The valence-band top is the perfect cell's highest level, moved by r²SCAN's step from its k-point to the true top, and the gap of 7.0 eV is DD-RSH-CAM's by our DFT code. DD-RSH-CAM's share of exact exchange falls from 100% at short range to 24% at long range, which is the inverse of the crystal's electronic permittivity, and is half way between at 0.3 Å.", "As the Fermi level rises through the gap, the defect's charge goes from +1 to 0. (+1/0) is shallow: no deeper state of its electron was found, and a hydrogen-like model with a calculated band mass of 0.47 free-electron masses binds it by roughly 0.018 eV. No negative state was found to be stable in the gap (though −1 misses by under 0.01 eV).", "Counting from the valence-band top, the study from r²SCAN's energies, in HSE06's gap of 5.8 eV, has (+1/0) shallow, about 0.018 eV from the conduction-band bottom by a hydrogen-like model.", "At a charge of +1, it has 6 O at 1.82 to 1.86 Å, where Ga had 6 O at 1.98 to 2.01 Å.", "In DD-RSH-CAM some of the charge is in a band at a charge of 0, so that state is left out.", "At a charge of −1 the extra electrons spread widely from each of the search's usual starting structures that settled in PBEsol, whose conduction band lies too low. So four distorted starting structures were relaxed again at a k-point where that band lies 0.47 eV higher. The lowest structure that kept those electrons localised was relaxed in r²SCAN at the usual k-point, and kept them there too.", "These further numbers aren't settled. A state at a charge of 0 isn't counted, since some of the charge is in a band. If it is counted, then by DD-RSH-CAM's own states, at +1, 0 and −1, (+1/0) lies 0.08 eV inside the conduction band. The energy of so spread an electron depends on the cell. At its one k-point, the perfect crystal's lowest empty level lies 0.74 eV above the conduction-band bottom, and the electron gains up to 0.44 eV by exchange with itself.", "A shallow level's depth isn't the hybrid's own, since the model takes its mass and permittivity from the study in r²SCAN. In our tests on nine oxides of Zn, Cd or main-group metals, DD-RSH-CAM's gap was always wider than the measured one, by 0.7 eV on average. So this gap may be too wide, and levels may lie nearer one edge or both than is given."]}, "run_times": {"this_property": ["Our DFT code, r²SCAN DFPT permittivity and Born charges with their ground state (20 atoms, 54 k-points, further k-points of its own for the field's response): 86 s on 4 vCPUs (Intel Xeon Platinum 8259CL).", "Our DFT code, RPA@r²SCAN dielectric matrix at one q-point with its ground state (20 atoms, 2 k-points, 916 empty bands, 150 eV screening cutoff): 16 s on 16 vCPUs (AMD EPYC).", "Our DFT code, DD-RSH-CAM single point (20 atoms, 24 k-points): 34 s on 16 vCPUs (AMD EPYC).", "Our DFT code, DD-RSH-CAM's screened stand-in single point with band energies (20 atoms, 24 k-points, bands at 2 k-points): 46 s on 16 vCPUs (AMD EPYC).", "Our DFT code, r²SCAN single point (20 atoms, 54 k-points): 10 s on 4 vCPUs (AMD EPYC).", "Our DFT code, HSE06 single point with band energies (20 atoms, 24 k-points, bands at 2 k-points): 43 s on 16 vCPUs (AMD EPYC).", "Our DFT code, r²SCAN single point with band energies (20 atoms, 96 k-points, bands at 4 k-points): 16 s on 4 vCPUs (AMD EPYC).", "Our DFT code, r²SCAN DFPT Γ-point phonons, permittivity and Born charges with their ground state (20 atoms, 54 k-points, further k-points of its own for the field's response): 30 s on 16 vCPUs (AMD EPYC).", "pydefect, finite-size charge corrections, 12 runs: 2 to 3 s each on 4 vCPUs, summing to 33 s.", "Its runs, timed or not, include those on the perfect crystal, and the semilocal search for the defect's structures."]}}